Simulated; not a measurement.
{"formula": "Ca2Ag4ZnAl3", "space_group": "P-4m2", "property": "relaxed structure and formation energy", "method": {"name": "r²SCAN", "program": "dft", "known_error": "On alloys and other crystals with few anions or none in our tests, it missed measured formation enthalpies by 0.05 eV per atom and volumes by 1.5% on average. Its competing phases and elements may have used any of our builds. Put on one zero, their energies agreed within 0.13 meV per atom in nine of ten, but about one magnetic run in fifty ended in another state."}, "notes": ["The hull is built from a list of measured and predicted phases of these elements, in the same method. Most of those were relaxed by a learned potential and then loosely by DFT, which in a few left the potential's cell as it was.", "In our tests the cohesive energies of 22 transition metals missed by 0.4 eV per atom on average, and a compound carries its elements' errors in proportion.", "The states at the Fermi level are averaged over about 0.1 eV.", "A label such as Ag1 counts that element's sites, in the structure's order.", "The formation energy is relative to fcc Ca, fcc Ag, hcp Zn and fcc Al.", "Our list of phases has no other structure of this formula, so none was compared."], "structure": {"cell": {"a": 4.366, "c": 10.831}, "sites": [["Ca", "2g", 0, 0.5, 0.2506], ["Ag", "1a", 0, 0, 0], ["Ag", "1b", 0.5, 0.5, 0], ["Ag", "2g", 0, 0.5, 0.6344], ["Zn", "1c", 0.5, 0.5, 0.5], ["Al", "1d", 0, 0, 0.5], ["Al", "2g", 0, 0.5, 0.8685]], "relaxed_in": "r²SCAN", "before_relaxation": {"source": "a calculated one from the Alexandria database", "space_group": "P-4m2", "cell": {"a": 4.214, "c": 11.789}, "sites": [["Ca", "2g", 0, 0.5, 0.2514], ["Ag", "1a", 0, 0, 0], ["Ag", "1b", 0.5, 0.5, 0], ["Ag", "2g", 0, 0.5, 0.6426], ["Zn", "1c", 0.5, 0.5, 0.5], ["Al", "1d", 0, 0, 0.5], ["Al", "2g", 0, 0.5, 0.8627]]}}, "values": {"formation_energy_eV_per_atom": -0.219, "energy_above_hull_meV_per_atom": 73, "cohesive_energy_eV_per_atom": 3.01, "band_gap_eV": 0.0, "states_at_fermi_level_per_eV_per_atom": 0.52, "unenhanced_sommerfeld_coefficient_mJ_per_K2_per_mol_of_atoms": 1.22, "density_g_per_cm3": 5.29, "volume_Å3_per_atom": 20.65, "magnetic_order": "none", "dimensions_of_bonding": 3, "is_polar": false, "nearest_neighbours_Å": {"Ag–Al": 2.53, "Ag–Zn": 2.62, "Ca–Ag": 3.33}, "neighbours": {"Ca": "8 Ag (4 at 3.33 and 4 at 3.48 Å), 6 Al (4 at 3.35 and 2 at 3.47 Å) and 2 Zn at 3.47 Å", "Ag1 and Ag2": "4 Al at 2.61 Å, 4 Ag at 3.09 Å and 4 Ca at 3.48 Å [distorted cuboctahedron]", "Ag3": "3 Al (1 at 2.53 and 2 at 2.62 Å), 2 Zn at 2.62 Å and 4 Ca at 3.33 Å", "Zn": "4 Ag at 2.62 Å, 4 Al at 3.09 Å and 4 Ca at 3.47 Å [distorted cuboctahedron]", "Al1": "4 Ag at 2.62 Å, 4 Zn at 3.09 Å and 4 Ca at 3.47 Å [distorted cuboctahedron]", "Al2": "5 Ag (1 at 2.53 and 4 at 2.61 Å) and 4 Ca at 3.35 Å"}, "lowest_mixture_of_other_formulas": [{"formula": "CaAg3Al2", "space_group": "Cmmm", "share_of_atoms": 0.6, "formation_energy_eV_per_atom": -0.275, "structure_is_by_analogy": true}, {"formula": "CaZn2Al2", "space_group": "I4/mmm", "share_of_atoms": 0.182, "formation_energy_eV_per_atom": -0.338, "structure_is_from": "the Materials Project"}, {"formula": "Ca2Ag3Al", "space_group": "P6_3/mmc", "share_of_atoms": 0.164, "formation_energy_eV_per_atom": -0.317, "structure_is_from": "Alexandria"}, {"formula": "CaAg2Zn3", "space_group": "P6/mmm", "share_of_atoms": 0.054, "formation_energy_eV_per_atom": -0.238, "structure_is_from": "Alexandria"}], "energy_above_that_mixture_meV_per_atom": 73}, "notes_on_the_results": {"notes": ["DFT reaches this structure both by itself and after a learned potential has taken the relaxation's first steps. No distortion of lower symmetry was looked for, except any that an order of spins or orbitals brings, so the crystal may be unstable against one.", "No lower state came from starting with parallel spins."]}, "run_times": {"relaxation_and_ground_state": ["The learned potential PET-MAD, first guess at the structure, which DFT may not use (10 atoms): 17 s on 4 vCPUs (Intel Xeon).", "r²SCAN single point, 6 runs (10 atoms): from 7 s (192 k-points, light settings) to 16 s (64 k-points, spin-polarised) on 4 vCPUs (AMD EPYC), summing to 76 s.", "r²SCAN relaxation (10 atoms, 196 k-points, 5 steps): 7 s on 16 vCPUs (AMD EPYC).", "r²SCAN relaxation, 2 runs (10 atoms): 8 s (72 k-points, 2 steps) and 19 s (100 k-points, 7 steps) on 4 vCPUs (AMD EPYC).", "r²SCAN single point with band energies (10 atoms, 256 k-points, bands at 121 k-points): 9 s on 16 vCPUs (AMD EPYC).", "Together these used 12 vCPU-minutes."]}}